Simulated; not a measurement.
{"formula": "KTl2TiBr6", "space_group": "P-1", "property": "refractive index and optical absorption", "method": {"name": "r²SCAN+U+rVV10 by independent particles, moved to HSE06's gap, without excitons, local fields, phonons or spin–orbit coupling", "program": "dft", "known_error": "We have no test on magnets, and in our tests on 54 other crystals with direct gaps over 1.2 eV, it missed the refractive index measured below the gap by 3% on average."}, "notes": ["In a magnet one shift for all transitions is crude, and those within an ion's own shell, which colour many such crystals, are missing. If p, d or f levels of Tl form a band edge, spin–orbit coupling mixes them, which can brighten a weak or forbidden transition, though not one that parity forbids, and can shrink the spread between polarisations.", "HSE06 can hold up moments and open a false gap in a compound that is really a metal, as many with one d electron or a mixed valence are.", "The onsets share the error of HSE06's gap. In our tests on 44 magnetic insulators of 3d metals, HSE06 missed the measured gap, mostly an edge of absorption, by 0.7 eV on average, and was usually too wide.", "Coordinates of k are in the reciprocal axes of the conventional cell.", "The remaining notes are on the crystal's structure and ground state.", "In our tests on five chlorides and bromides, the gap in r²SCAN with a U was up to 1.5 eV too narrow.", "r²SCAN+U+rVV10 can choose the wrong magnetic order, or give one to a crystal that really has none.", "A U can give moments to a compound with one d electron that really has none, as it does the metal SrVO₃, and VO₂, whose ions really pair.", "With a U, an order of the d orbitals can distort a crystal far more than it really does."], "caution": "Some of these results are doubtful; see the notes after them.", "values": {"refractive_index_at_long_wavelengths": 1.97, "electronic_permittivity": 3.88, "refractive_index_at_589_nm": 2.05, "refractive_index_at_589_nm_by_polarisation": {"at 25° from b": 2.03, "at 55° from a": 2.05, "at 36° from a": 2.06}, "birefringence_at_long_wavelengths": 0.026, "birefringence_at_589_nm": 0.034, "abbe_number": null, "onset_of_direct_absorption_at_1_per_μm_eV": 3.51, "onset_above_band_gap_eV": 1.15, "onset_of_direct_absorption_at_10_per_μm_eV": 3.77, "direct_absorption_at_589_nm_per_μm": 0, "efficiency_of_an_ideal_solar_cell_0.5_μm_thick_by_direct_absorption_percent": 2.7}, "structure": {"cell": {"a": 7.365, "b": 7.457, "c": 7.489, "alpha": 66.48, "beta": 66.64, "gamma": 66.59}, "sites": [["K", "1a", 0, 0, 0], ["Tl", "2i", 0.2643, 0.2561, 0.2677], ["Ti", "1h", 0.5, 0.5, 0.5], ["Br", "2i", 0.1779, 0.3682, 0.6893], ["Br", "2i", 0.3014, 0.8205, 0.6336], ["Br", "2i", 0.3719, 0.6944, 0.1796]], "relaxed_in": "r²SCAN+U+rVV10 (U = 1.4 eV on Ti)", "starting_structure": "a calculated one from the Alexandria database"}, "ground_state": {"method": "r²SCAN+U+rVV10", "program": "dft", "energy_above_hull_meV_per_atom": 19, "magnetic_order": "ferromagnetic", "kind_of_order_is_decided_in_this_method": false}, "notes_on_the_results": {"notes": ["Every transition is moved up by 0.87 eV, which makes the least direct gap 2.60 eV, as in HSE06. The band gap in HSE06 is 2.36 eV, and without phonons nothing is absorbed between the two.", "The transition across r²SCAN+U+rVV10's least direct gap, at the zone-boundary point k = (0.5, 0.5, 0.5), is forbidden or nearly so: its Kane energy 2|p|²/m is under 0.01 eV. The first transition at that point whose mean Kane energy is 1 eV or more lies 2.32 eV higher.", "Direct absorption that is under 1 per μm, but can still matter in a thick piece, begins at the least direct gap of 2.60 eV.", "Some polarisation reaches 1 per μm at 2.63 eV, but from 2.78 to 3.45 eV none does, and only at 3.54 eV do they all. The first polarisation lies at 25° from c and the last at 46° from c, 34° apart. In between, the strongest absorption falls back to 0.00 per μm, at 3.04 eV.", "Up to 10 eV, the mean ε₂, smoothed by 0.1 eV, has peaks of 1.9 at 4.7 eV and 6.6 at 7.0 eV.", "The mean index rises by 0.0701 from 656 to 486 nm, for an Abbe number of 14.9, which doesn't count, since the crystal absorbs at or near those wavelengths.", "Sunlight (AM1.5G) offers 8.1 mA/cm² above the band gap of 2.36 eV, of which a film 500 nm thick on a mirror, with no reflection at its front, absorbs 1.4 by direct transitions. With only the radiative loss of a perfect absorber with that gap, a film's efficiency would be 2.7%.", "A weaker band lies below the main absorption, and the onset at 1 per μm may be either's.", "The remaining notes are on the crystal's structure and ground state.", "The crystal's relaxation began in space group R3 with 10 atoms in the primitive cell, and didn't keep that symmetry.", "The magnetic order is undecided, since the lowest states are too close to rank with confidence. The spins lie 7.4 Å or more apart and hardly couple, so they would be paramagnetic at all but the lowest temperatures.", "The gap depends on the order: in r²SCAN+U+rVV10 and on the same k-points, another state, with opposed spins and no net moment, has a gap that is 0.21 eV wider."]}, "run_times": {"this_property": ["HSE06 single point with band energies (10 atoms, 3×3×3 k-mesh, bands at 7 k-points, spin-polarised): 30 s on 16 vCPUs (AMD EPYC).", "r²SCAN+U+rVV10 single point with independent-particle optics (10 atoms, 144 k-points, 72-point k-mesh for the optics, 108 bands, k·p interpolation between the k-points, spin-polarised): 1.8 min on 16 vCPUs (Intel Xeon).", "r²SCAN+U+rVV10 single point with independent-particle optics (10 atoms, 144 k-points, 1 k-point for the optics, 26 empty bands, spin-polarised): 58 s on 16 vCPUs (AMD EPYC).", "Together these used 53 vCPU-minutes."]}}